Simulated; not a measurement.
{"formula": "C6H18Cl2N18NiO4", "space_group": "P3", "property": "band gap and magnetic moments under pressure", "method": {"name": "r²SCAN+rVV10, from cells of slightly less and more volume with the shape and atoms relaxed, at 0 K", "program": "dft", "known_error": "In our tests of r²SCAN on nine mostly stiff crystals without moments, the gap's dE/d ln V was on average 1.0 eV from the measured one and its dE/dP 7 meV per GPa, though a soft crystal's error per GPa can be many times that, and those tests say nothing of a magnet's slopes."}, "notes": ["Its molecules, chains or layers are only weakly bound to one another, so the modulus, and any slope per GPa, is rough.", "The remaining notes are on the crystal's structure and ground state.", "Without a U, the gap in r²SCAN+rVV10 of a compound with moments on an open d shell can be several times too narrow.", "r²SCAN+rVV10 can choose the wrong magnetic order, or give one to a crystal that really has none."], "caution": "Some of these results are doubtful; see the notes after them.", "structure": {"cell": {"a": 9.155, "c": 6.107}, "sites": [["Ni", "1a", 0, 0, 0.0034], ["C", "3d", 0.0658, 0.3927, 0.4091], ["C", "3d", 0.3123, 0.0238, 0.0853], ["O", "1b", "1/3", "2/3", 0.1273], ["O", "3d", 0.1845, 0.6677, 0.8106], ["N", "3d", 0.0435, 0.2055, 0.1766], ["N", "3d", 0.0993, 0.2709, 0.3846], ["N", "3d", 0.2246, 0.1303, 0.8039], ["N", "3d", 0.3455, 0.0875, 0.8803], ["N", "3d", 0.4206, 0.0134, 0.2267], ["N", "3d", 0.4815, 0.4087, 0.1865], ["H", "3d", 0.0281, 0.6377, 0.193], ["H", "3d", 0.0939, 0.4731, 0.5505], ["H", "3d", 0.2005, 0.0956, 0.6433], ["H", "3d", 0.2742, 0.258, 0.8126], ["H", "3d", 0.4679, 0.1688, 0.8374], ["H", "3d", 0.4968, 0.345, 0.3139], ["Cl", "1b", "1/3", "2/3", 0.8904], ["Cl", "1c", "2/3", "1/3", 0.5969]], "relaxed_in": "r²SCAN+rVV10", "starting_structure": "a measured one from the Crystallography Open Database"}, "values": {"gap_slope_with_pressure_meV_per_GPa": -11.5, "gap_slope_with_log_volume_eV": 0.27, "least_direct_gap_slope_with_log_volume_eV": -0.73, "log_moment_slope_with_log_volume": null, "hydrostatic_bulk_modulus_GPa": 23.9}, "ground_state": {"method": "r²SCAN+rVV10", "program": "dft", "energy_above_hull_meV_per_atom": 424, "band_gap_eV": 3.41, "magnetic_order": "ferromagnetic", "kind_of_order_is_decided_in_this_method": false}, "notes_on_the_results": {"notes": ["With 2% less and more volume (steps of 0.02 in ln V), and the shape and atoms relaxed, in the same magnetic order, the pressure changes by +0.51 and −0.44 GPa, which is a bulk modulus of 23.9 GPa. Each 1% of volume changes a by 0.41% and c by 0.18%.", "The r²SCAN+rVV10 gap changes by −6 meV when squeezed and by +5 meV when stretched, so dE/d ln V is 0.27 eV and dE/dP is −11.5 meV per GPa.", "The least direct gap changes by +15 meV when squeezed and by −14 meV when stretched, so its dE/d ln V is −0.73 eV and its dE/dP is 30.7 meV per GPa.", "The moments are too weak for a slope, at 0.045 μB per atom. From the squeezed cell to the stretched one, the integral of the spin density's size is 0.045, 0.045 and 0.045 μB per atom.", "A slope of under 1 eV in the volume is within the method's error, so even its sign is unsure.", "The remaining notes are on the crystal's structure and ground state.", "The magnetic order is undecided, since the lowest states are too close to rank with confidence."]}, "run_times": {"this_property": ["r²SCAN+rVV10 relaxation in a fixed cell, 7 runs (49 atoms, 96 k-points, spin-polarised): from 33 s (1 step) to 2.9 min (8 steps) on 16 vCPUs (Intel Xeon), summing to 10 min.", "r²SCAN+rVV10 single point with band energies, 3 runs (49 atoms, 96 k-points, bands at 16 k-points, spin-polarised): 31 to 43 s each on 16 vCPUs (Intel Xeon), summing to 1.9 min.", "Together these used 3.2 vCPU-hours."]}}